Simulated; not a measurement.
{"formula": "VNiRuGe", "space_group": "I-4m2", "property": "optical response and colour of a metal", "method": {"name": "r²SCAN", "program": "dft", "known_error": "In our tests on 21 metals, its reflectance near 633 nm missed the measured one by 4 percentage points in the median, but by 19 to 28 in copper, TiN and AuAl₂, and in an earlier test by 38 in VN."}, "notes": ["The spectrum is that of independent particles, without local fields or spin–orbit coupling. The free electrons' damping isn't calculated, but taken as 0.1 eV. The transitions between bands are smeared by 0.1 eV, and their lifetimes, which would smooth peaks and dips, are left out.", "A reflectance is a flat surface's at normal incidence, and the colour is that of its mirror reflection in daylight. They and ε are means over polarisations. The film is free-standing and has that mean ε, and the sunlight is AM1.5G. The sphere is far smaller than the wavelength, and a value for a range is a mean over photon energy. The dip is the lowest clear local minimum from 390 to 750 nm, and its place is only rough.", "These are the figures of the magnetic order that is given, and can change much with that order. The plasma energy and colour can be far off if the moments are false.", "The lowest plasmon is taken as the first energy at which ε₁ rises through zero with an ε₂ under 2, or under 5 if that zero is sharp. The strongest peak of energy loss can lie far higher. Over 8 eV ε₁ often grazes zero, so the plasmon can be many eV wide, and another zero could have counted. Its energy hasn't been tested against measurement.", "The remaining notes are on the crystal's structure and ground state.", "r²SCAN can give a metal moments that are too large, or that the real one lacks, and can choose the wrong order."], "structure": {"cell": {"a": 3.803, "c": 7.029}, "sites": [["V", "2a", 0, 0, 0], ["Ni", "2c", 0, 0.5, 0.25], ["Ru", "2d", 0, 0.5, 0.75], ["Ge", "2b", 0, 0, 0.5]], "relaxed_in": "r²SCAN", "starting_structure": "a calculated one from the Alexandria database"}, "values": {"unscreened_plasma_energy_of_free_electrons_eV": 2.28, "least_unscreened_plasma_energy_over_polarisations_eV": 2.08, "polarisation_of_plasmon_and_onset": "across c", "lowest_plasmon_eV": 17.31, "interband_onset_eV": null, "reflectance_percent": {"450 nm": 60, "550 nm": 56, "633 nm": 56, "650 nm": 55}, "permittivity_at_633_nm": {"ε1": 12, "ε2": 30}, "dip_in_reflectance": {"wavelength_nm": 690, "reflectance_percent": 54}, "interband_ε2": {"0.5 eV": 48, "0.75 eV": 54, "1 eV": 38, "1.25 eV": 42, "1.5 eV": 31, "2 eV": 30, "3 eV": 26, "5 eV": 10}, "colour_CIELAB": {"L*": 80, "a*": 0, "b*": -3, "C*": 3}, "sunlight_absorbed_by_an_opaque_piece_percent": 41, "daylight_through_a_10_nm_film_percent": 14, "width_of_hyperbolic_range_eV": 0.0, "absorption_of_a_small_sphere_in_water_um2_per_um3": {"400 to 700 nm": 8.3, "700 to 1350 nm": 3.4}, "mean_interband_ε2_from_800_to_2500_nm": 44}, "ground_state": {"method": "r²SCAN", "program": "dft", "energy_above_hull_meV_per_atom": 61, "magnetic_order": "ferromagnetic"}, "notes_on_the_results": {"notes": ["The free electrons' plasma energy is 2.28 eV (2.4 across c and 2.1 along c). The plasmon is given for light polarised across c, where the crystal conducts best. That polarisation's ε₁ first rises through zero at 0.26 eV, but with an ε₂ of 88 that is too damped to count as a plasmon. The lowest zero that is sharp, or has little loss, is the plasmon at 17.31 eV.", "Up to 8 eV, the mean ε₂ of the transitions between bands has a local peak of 59 at 0.6 eV. For light polarised across c, the ε₂ of the transitions between bands is already over 1 at 0.3 eV, the lowest energy that is looked at, so no onset is given. A clear window, in which it stays under 1 just above the plasmon, is looked for only where the plasmon lies under 5 eV.", "At 633 nm, depending on the polarisation, it reflects 56% across c and 54% along c, a contrast of 2 points.", "The absorption of a small sphere of it in water has no strong, clear peak between 0.5 and 5 eV, but rises to 50 μm² per μm³ by 5 eV. The sphere's plasmon needs ε₁ near −3.5 and a small ε₂.", "From 1.32 eV to 1.53 eV, ε₁ is negative for one polarisation and positive for another, and that is the widest of several such stretches. But to count as hyperbolic it has to be larger in size than ε₂ in both, and no such range is 0.05 eV wide. Within that stretch it comes nearest at 1.40 eV, where ε is 15 + 30i across c and −3.1 + 45i along c."]}, "run_times": {"this_property": ["r²SCAN single point with independent-particle optics (4 atoms, 4,800 k-points, 64 bands, k·p interpolation between the k-points, spin-polarised): 2.6 min on 4 vCPUs (AMD EPYC)."]}}